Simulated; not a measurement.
{"formula": "PbYbCuSe3", "space_group": "Cmcm", "property": "band gap", "method": {"name": "HSE06, without phonons or spin–orbit coupling", "program": "dft", "known_error": "We have no test on such magnets, and in our tests on 44 magnetic insulators of 3d metals HSE06 missed the measured gap by 0.7 eV on average."}, "notes": ["Whether the gap is direct is judged in the zone of the magnetic cell, which is twice as large as the crystal's primitive cell and folds its bands.", "Spin–orbit coupling, which is left out, may narrow or close this gap.", "In our tests on 186 insulators with lead, it took 0.3 eV off the gap in the median, and up to 1.4.", "HSE06 with spin–orbit coupling isn't set up here for magnets.", "The remaining notes are on the crystal's structure and ground state.", "r²SCAN binds trivalent Yb too weakly, by about 0.6 eV for each Yb atom beyond its usual error, and divalent YbCl₂ by 0.4, in our tests against measurement. It also puts Yb's filled 4f levels too high, which narrows the gap of a compound of divalent Yb or closes it.", "r²SCAN can give a metal moments that are too large, or that the real one lacks, and can choose the wrong order."], "caution": "The crystal's structure or ground state is in some doubt; see the notes after the results.", "values": {"band_gap_eV": 0.89, "gap_type": "indirect", "least_direct_gap_eV": 0.95, "band_gap_with_spin_orbit_eV": null, "sizes_of_the_largest_moments_within_atomic_spheres_μB": {"Yb": 0.93}}, "structure": {"cell": {"a": 4.014, "b": 13.619, "c": 10.598}, "sites": [["Pb", "4c", 0, 0.2403, 0.25], ["Yb", "4a", 0, 0, 0], ["Cu", "4c", 0, 0.5283, 0.25], ["Se", "4c", 0, 0.9232, 0.25], ["Se", "8f", 0, 0.3608, 0.5691]], "relaxed_in": "r²SCAN", "starting_structure": "a calculated one from the Materials Project"}, "ground_state": {"method": "r²SCAN", "program": "dft", "energy_above_hull_meV_per_atom": 13, "band_gap_eV": 0.0, "band_gap_with_spin_orbit_eV": 0.0, "magnetic_order": "antiferromagnetic"}, "notes_on_the_results": {"notes": ["The structure was relaxed as a metal's, since r²SCAN leaves it no gap.", "The remaining notes are on the crystal's structure and ground state.", "In its magnetic order, a distortion shifts atoms by up to 0.04 Å, which is averaged out in the structure that is given.", "With an open 4f shell on Yb, the crystal may really have a gap: in our tests r²SCAN left none in NaYbS₂, to which HSE06 gave 2.2 eV.", "Spin–orbit coupling takes the ground state's density of states at the Fermi level from 0.57 to 0.70 per eV per atom."]}, "run_times": {"this_property": ["HSE06 single point with band energies, 4 runs (24 atoms, 24 k-points, spin-polarised): from 1.9 h (bands at 17 k-points) to 2.8 h (bands at 8 k-points) on 32 vCPUs (AMD EPYC), summing to 9.1 h.", "PBEsol+U single point (24 atoms, 6 k-points, spin-polarised): 39 s on 4 vCPUs (AMD EPYC).", "HSE06 single point (24 atoms, 24 k-points, spin-polarised): 2.1 h on 32 vCPUs (AMD EPYC).", "Together these used 358 vCPU-hours."]}}